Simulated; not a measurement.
{"formula": "KThBr5", "space_group": "Cmcm", "property": "band gap", "method": {"name": "HSE06, without phonons or spin–orbit coupling, but for the values that name the coupling", "program": "dft"}, "notes": ["HSE06's band edges were sought on its k-mesh, at points where the ground state's bands lie at or near their edges, and where its own levels pointed to a narrower gap. So a place that symmetry doesn't fix is usually taken from those bands, and is only rough.", "The change that spin–orbit coupling makes to the gap is from HSE06 made self-consistent with it.", "Coordinates of k are in the reciprocal axes of the conventional cell."], "caution": "The crystal's structure or ground state is in some doubt; see the notes after the results.", "values": {"band_gap_eV": 4.49, "gap_type": "indirect", "valence_top_at": "near k = (0, 0, 0.19)", "conduction_bottom_at": "near k = (0, 0.5, 0)", "least_direct_gap_eV": 4.53, "least_direct_gap_at": "Γ", "band_gap_with_spin_orbit_eV": 4.47, "gap_type_with_spin_orbit": "indirect, but nearly direct", "least_direct_gap_with_spin_orbit_eV": 4.49}, "structure": {"cell": {"a": 11.845, "b": 9.135, "c": 9.174}, "sites": [["K", "4a", 0, 0, 0], ["Th", "4c", 0, 0.4405, 0.25], ["Br", "4c", 0, 0.7567, 0.25], ["Br", "8e", 0.3478, 0, 0], ["Br", "8g", 0.15, 0.1976, 0.25]], "relaxed_in": "r²SCAN+rVV10", "starting_structure": "a calculated one from the Alexandria database"}, "ground_state": {"method": "r²SCAN+rVV10", "program": "dft", "energy_above_hull_meV_per_atom": 61, "band_gap_eV": 3.6, "band_gap_with_spin_orbit_eV": 3.5, "magnetic_order": "none"}, "notes_on_the_results": {"notes": ["The remaining notes are on the crystal's structure and ground state.", "The crystal's strongest bonds, judged by their lengths, formed layers before its relaxation, and now form a three-dimensional network."], "on_the_method": {"known_error": "In our tests on ten ionic halides to which it gave 4 to 6 eV, HSE06 was 1.1 to 2.6 eV narrower than the measured band gap."}}, "run_times": {"this_property": ["HSE06 single point with band energies, 2 runs (14 atoms): 13 s (8 k-points, bands at 2 k-points) and 17 s (16 k-points, bands at 5 k-points) on 16 vCPUs (Intel Xeon).", "HSE06+SOC single point with band energies (14 atoms, 8 k-points, bands at 2 k-points): 77 s on 16 vCPUs (Intel Xeon).", "Together these used 29 vCPU-minutes."]}}